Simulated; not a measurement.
{"series": "Hf(N(CH3)2)3* → Hf(N(CH3)2)2* + N(CH3)2*, on the clean faces of conductors", "what_changes": "the face", "about": "These values are gathered from the members' own records, and the series may have further members that aren't given here. A pair of members is compared in the methods that have both. The methods disagree on it if two put it in opposite orders, each by more than any stated margin, and it's otherwise too close to tell if one is within that margin. Signs are counted likewise. A percentage is null where the mean size is within the margin. Agreement between methods doesn't show that they're right.", "quantities": [{"quantity": "the reaction's energy, in eV", "methods_and_checks": ["Plane-wave PAW DFT. rev-vdW-DF2 made the structures and vibrations, from starts that learned potentials proposed, and r²SCAN+rVV10, optB88-vdW and RPBE are single points on those structures. optB88-vdW is close kin to rev-vdW-DF2, so their agreement shows little, and RPBE has no dispersion, so it binds large fragments too weakly. A star marks what is adsorbed. Each fragment is alone in its cell on a clean face, where a film that grows is crowded and rough. Energies are electronic, with no zero-point energy unless they say so. Against 9 binding energies of H, O and small molecules on Ru, Rh and Ir, derived from measurements, the mean absolute error was 0.33 eV (29% of the mean size) in rev-vdW-DF2, 0.49 (43%) in r²SCAN+rVV10, 0.33 (29%) in optB88-vdW and 0.29 (25%) in RPBE. In rev-vdW-DF2, all of them were too strong. RPBE's error is mostly that of NH₃ and two alkanes, which it binds too weakly or not at all. In rev-vdW-DF2, 7 differences between them of over 0.2 eV (0.61 on average) were 25% off, and 100% had the right sign. So rev-vdW-DF2 missed our pass mark (0.2 eV and 25%, with differences under 50% off and 85% right in sign). Trends between faces are barely tested. No measured case had a halogen, a precursor or a large ligand, or was on Mo or a compound. In all 26 whole reactions that were checked against tabulated enthalpies (of metal halides, carbonyls and RuO₄), all four methods put the way from the gaseous precursor to the film too far uphill, by a mean 1.6 to 1.9 eV a molecule (47% to 57% of the mean size). Their spread doesn't show this error, and how it's shared among the steps is unknown."], "members": [{"member": "HfN(100)", "rev-vdW-DF2": 0.11, "r²SCAN+rVV10": 0.07, "optB88-vdW": 0.07, "RPBE": 0.14}, {"member": "HfSi(210)", "rev-vdW-DF2": 0.84, "r²SCAN+rVV10": 0.99, "optB88-vdW": 0.89, "RPBE": 0.78}], "agreement": {"margin": 0.05, "all methods but RPBE": {"on_each_member's_sign": {"agree": 2, "disagree": 0}, "on_each_pair's_order": {"agree": 1, "disagree": 0}}, "all methods": {"on_each_member's_sign": {"agree": 2, "disagree": 0}, "on_each_pair's_order": {"agree": 1, "disagree": 0}}, "r²SCAN+rVV10 against rev-vdW-DF2": {"on_each_member's_sign": {"agree": 2, "disagree": 0}, "on_each_pair's_order": {"agree": 1, "disagree": 0}, "mean_difference": 0.055, "mean_absolute_difference_as_percent_of_the_mean_size": 20.0, "mean_absolute_difference_in_changes_between_members_as_percent_of_their_mean_size": 26.0}, "optB88-vdW against rev-vdW-DF2": {"on_each_member's_sign": {"agree": 2, "disagree": 0}, "on_each_pair's_order": {"agree": 1, "disagree": 0}, "mean_difference": 0.005, "mean_absolute_difference_as_percent_of_the_mean_size": 9.5, "mean_absolute_difference_in_changes_between_members_as_percent_of_their_mean_size": 12.3}, "RPBE against rev-vdW-DF2": {"on_each_member's_sign": {"agree": 2, "disagree": 0}, "on_each_pair's_order": {"agree": 1, "disagree": 0}, "mean_difference": -0.015, "mean_absolute_difference_as_percent_of_the_mean_size": 9.5, "mean_absolute_difference_in_changes_between_members_as_percent_of_their_mean_size": 12.3}}}, {"quantity": "the barrier, as the rise from the reactants to the highest of them, the top and the products, in eV", "methods_and_checks": ["Plane-wave PAW DFT. rev-vdW-DF2 made the structures and vibrations, from starts that learned potentials proposed, and r²SCAN+rVV10, optB88-vdW and RPBE are single points on those structures. optB88-vdW is close kin to rev-vdW-DF2, so their agreement shows little, and RPBE has no dispersion, so it binds large fragments too weakly. A star marks what is adsorbed. Each fragment is alone in its cell on a clean face, where a film that grows is crowded and rough. Energies are electronic, with no zero-point energy unless they say so. Against 15 barriers of small molecules on Ru, Rh, Ir and NiAl, derived from measurements (three are those of functionals that match molecular beams, one of them RPBE), the mean absolute error was 0.41 eV (46% of the mean size) in rev-vdW-DF2, 0.50 (55%) in r²SCAN+rVV10, 0.35 (39%) in optB88-vdW and 0.16 (18%) in RPBE. On average rev-vdW-DF2 put the 7 from the gas 0.56 eV (77%) too low, the 5 splittings on the surface 0.29 eV (31%) too low and the 3 recombinations 0.28 eV (22%) too high. In rev-vdW-DF2, 29 differences between them of over 0.2 eV (0.87 on average) were 58% off, and 86% had the right sign. So rev-vdW-DF2 missed our pass mark (0.2 eV and 25%, with differences under 50% off and 85% right in sign). RPBE met it. Trends between faces are barely tested. No measured case had a halogen, a precursor or a large ligand, or was on Mo or a silicide. In all 26 whole reactions that were checked against tabulated enthalpies (of metal halides, carbonyls and RuO₄), all four methods put the way from the gaseous precursor to the film too far uphill, by a mean 1.6 to 1.9 eV a molecule (47% to 57% of the mean size). Their spread doesn't show this error, and how it's shared among the steps is unknown."], "members": [{"member": "HfN(100)", "rev-vdW-DF2": 1.05, "r²SCAN+rVV10": 1.09, "optB88-vdW": 1.04, "RPBE": 0.9}, {"member": "HfSi(210)", "note": "On a rigid slab the saddle has no imaginary mode, so its lowest one is left out of the rates.", "rev-vdW-DF2": 1.38, "r²SCAN+rVV10": 1.57, "optB88-vdW": 1.34, "RPBE": 1.11}], "agreement": {"margin": 0.05, "all methods but RPBE": {"on_each_member's_sign": {"agree": 2, "disagree": 0}, "on_each_pair's_order": {"agree": 1, "disagree": 0}}, "all methods": {"on_each_member's_sign": {"agree": 2, "disagree": 0}, "on_each_pair's_order": {"agree": 1, "disagree": 0}}, "r²SCAN+rVV10 against rev-vdW-DF2": {"on_each_member's_sign": {"agree": 2, "disagree": 0}, "on_each_pair's_order": {"agree": 1, "disagree": 0}, "mean_difference": 0.115, "mean_absolute_difference_as_percent_of_the_mean_size": 9.5, "mean_absolute_difference_in_changes_between_members_as_percent_of_their_mean_size": 45.5}, "optB88-vdW against rev-vdW-DF2": {"on_each_member's_sign": {"agree": 2, "disagree": 0}, "on_each_pair's_order": {"agree": 1, "disagree": 0}, "mean_difference": -0.025, "mean_absolute_difference_as_percent_of_the_mean_size": 2.1, "mean_absolute_difference_in_changes_between_members_as_percent_of_their_mean_size": 9.1}, "RPBE against rev-vdW-DF2": {"on_each_member's_sign": {"agree": 2, "disagree": 0}, "on_each_pair's_order": {"agree": 1, "disagree": 0}, "mean_difference": -0.21, "mean_absolute_difference_as_percent_of_the_mean_size": 17.3, "mean_absolute_difference_in_changes_between_members_as_percent_of_their_mean_size": 36.4}}}]}